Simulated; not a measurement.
{"formula": "GaMo4Te4Se4", "space_group": "F-43m", "property": "surface energy and band edges", "of": {"face": "(3 1 1)", "terminations": ["Mo, with 2 Se at 0.23 Å and Mo at 1.18 Å beneath it as cut", "TeSe, with Ga at 0.46 Å beneath it as cut"]}, "method": {"name": "r²SCAN on a slab, with HSE06 for the band edges that are marked so", "program": "dft", "known_error": "Magnets with a gap are untested, and on ten faces of other crystals ionisation energies were on average 0.8 eV too low in r²SCAN and 0.4 eV off in HSE06, and up to 1.7 and 1.1 too low."}, "notes": ["The slab was started in the crystal's magnetic order, and no other was tried at the face.", "The band edges given are the crystal's own.", "The surface stress is rough: in our test on one face of a metal, it went from 0.8 to 1.9 N/m with the mesh and the thickness.", "The cut isn't flat, but goes round some atoms.", "The cut breaks 7.3 Mo–Te (2.93 to 2.97 Å) and 1.0 Ga–Te (2.56 Å) bonds per nm², for the two new faces together.", "The slab's two sides differ, so its energy and stress are their means, and any pair of numbers is in the order of the terminations.", "The slab's atoms weren't shaken in DFT, so any distortion that orders the orbitals at the face may have been missed. In our tests with a U on six faces whose ions have a choice of orbitals, shaking lowered two surface energies, by 12 and 23%.", "The slab is bare and stoichiometric. A learned potential (PET-OMat) chose its cut and starting positions, from which r²SCAN relaxed it, with its middle held. A reconstruction may have been missed.", "The values leave out spin–orbit coupling.", "The remaining notes are on the crystal's structure and ground state.", "r²SCAN can choose the wrong magnetic order, or give one to a crystal that really has none."], "caution": "Some of these results are doubtful; see the notes after them.", "structure": {"cell": {"a": 10.74}, "sites": [["Ga", "4a", 0, 0, 0], ["Mo", "16e", 0.405, 0.405, 0.405], ["Te", "16e", 0.1372, 0.1372, 0.1372], ["Se", "16e", 0.6304, 0.6304, 0.6304]], "relaxed_in": "r²SCAN", "starting_structure": "a calculated one from the Materials Project", "slab": {"atoms": 78, "thickness_A": 19.3, "surface_cell": {"a": 7.6, "b": 13.2, "gamma": 106.7}}}, "values": {"mean_surface_energy_J_per_m2": 0.5, "ionisation_energy_eV": [4.26, 5.19], "electron_affinity_eV": [3.92, 4.85], "ionisation_energy_hse06_eV": [4.31, 5.51], "electron_affinity_hse06_eV": [3.47, 4.66], "work_function_eV": [4.11, 5.04], "mean_tensile_surface_stress_averaged_over_directions_N_per_m": 0.6, "outer_atoms_move_out_from_slab_middle_A": [{"Mo": -0.34}, {"Te": 0.28, "Se": 0.02}]}, "ground_state": {"method": "r²SCAN", "program": "dft", "energy_above_hull_meV_per_atom": 0, "magnetic_order": "ferromagnetic", "kind_of_order_is_decided_in_this_method": false}, "notes_on_the_results": {"notes": ["The slab has next to no gap. That may be because its faces have states of their own or charge passes between them, but also because its d or f electrons have filled other orbitals than in the crystal, so all its values are doubtful.", "HSE06 was run on a mesh that is coarse for a slab with no gap, so its band edges are less sure.", "The remaining notes are on the crystal's structure and ground state.", "The magnetic order is undecided, since the lowest states are too close to rank with confidence.", "A distortion to a lower symmetry strains the crystal by up to 0.9% and shifts atoms by up to 0.05 Å, which is averaged out in the structure that is given.", "In r²SCAN, a gap as narrow as this crystal's is often half the real one, or less."]}, "run_times": {"this_property": ["The learned potential PET-OMat, first guess at the structure, which DFT may not use (13 atoms): 26 s on 4 vCPUs (AMD EPYC).", "The learned potential PET-OMat, screening and relaxations of candidate slabs, 3 runs (at most 96 atoms): from 2.1 min (1 face) to 6.2 min (8 faces) on 16 vCPUs (AMD EPYC), summing to 11 min.", "r²SCAN relaxation in a fixed cell (26 atoms, 9 k-points, spin-polarised, cell with vacuum, 7 steps): 6 s on one H100 GPU.", "r²SCAN single point, 18 runs (spin-polarised): from 24 s (26 atoms, 9 k-points, cell with vacuum) to 13 min (78 atoms, 12 k-points, cell with vacuum) on 16 vCPUs (AMD EPYC), summing to 63 min.", "r²SCAN single point, 2 runs (13 atoms, spin-polarised): 68 s (112 k-points) and 69 s (96 k-points) on 4 vCPUs (AMD EPYC).", "r²SCAN single point, 2 runs (78 atoms, 40 k-points, spin-polarised, cell with vacuum): 21 to 45 min each on 32 vCPUs (Intel Xeon).", "r²SCAN relaxation in a fixed cell, 6 runs (spin-polarised, cell with vacuum): from 77 s (26 atoms, 9 k-points, 9 steps) to 10 min (78 atoms, 6 k-points, 12 steps) on 16 vCPUs (AMD EPYC), summing to 22 min.", "r²SCAN relaxation in a fixed cell (78 atoms, 15 k-points, spin-polarised, cell with vacuum, 5 steps): 4.8 min on 32 vCPUs (AMD EPYC).", "r²SCAN single point with band energies, 2 runs (spin-polarised, cell with vacuum): 1.9 min (39 atoms, 16 k-points, bands at 13 k-points) and 17 min (78 atoms, 40 k-points, bands at 17 k-points) on 16 vCPUs (AMD EPYC).", "r²SCAN single point with band energies, 2 runs (13 atoms, bands at 1 k-point, spin-polarised): 22 s (3×3×3 k-mesh) and 41 s (4×4×4 k-mesh) on 4 vCPUs (AMD EPYC).", "HSE06 single point with band energies, 2 runs (13 atoms, 3×3×3 k-mesh, bands at 2 k-points, spin-polarised): 71 to 82 s each on 16 vCPUs (AMD EPYC).", "PBEsol+U single point, 2 runs (13 atoms, 2×2×2 k-mesh, spin-polarised): 7 s each on 4 vCPUs.", "PBEsol+U search for the lowest filling of the orbitals (13 atoms, 2×2×2 k-mesh, spin-polarised, light settings): 5.9 min on 4 vCPUs (AMD EPYC).", "HSE06 single point, 3 runs (spin-polarised, cell with vacuum): from 2.8 min (26 atoms, 9 k-points) to 15 min (52 atoms, 6 k-points) on 16 vCPUs (AMD EPYC), summing to 21 min.", "Together these used 75 vCPU-hours and 6 s of an H100.", "These runs were for 4 cuts of its faces together."]}}